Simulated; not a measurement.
{"formula": "Mg2Pd5Sn", "space_group": "Pbam", "property": "optical response and colour of a metal", "method": {"name": "r²SCAN", "program": "dft", "known_error": "In our tests on 21 metals, its reflectance near 633 nm missed the measured one by 4 percentage points in the median, but by 19 to 28 in copper, TiN and AuAl₂, and in an earlier test by 38 in VN."}, "notes": ["The spectrum is that of independent particles, without local fields or spin–orbit coupling. The free electrons' damping isn't calculated, but taken as 0.1 eV. The transitions between bands are smeared by 0.1 eV, and their lifetimes, which would smooth peaks and dips, are left out.", "A reflectance is a flat surface's at normal incidence, and the colour is that of its mirror reflection in daylight. They and ε are means over polarisations. The film is free-standing and has that mean ε, and the sunlight is AM1.5G. The sphere is far smaller than the wavelength, and a value for a range is a mean over photon energy.", "The lowest plasmon is taken as the first energy at which ε₁ rises through zero with an ε₂ under 2, or under 5 if that zero is sharp."], "values": {"unscreened_plasma_energy_of_free_electrons_eV": 3.72, "polarisation_of_plasmon_and_onset": "none, as they are those of the mean ε", "lowest_plasmon_eV": null, "interband_onset_eV": null, "reflectance_percent": {"450 nm": 58, "550 nm": 63, "633 nm": 67, "650 nm": 68}, "permittivity_at_633_nm": {"ε1": -12, "ε2": 20}, "interband_ε2": {"0.5 eV": 23, "0.75 eV": 47, "1 eV": 59, "1.25 eV": 52, "1.5 eV": 38, "2 eV": 19, "3 eV": 8.8, "5 eV": 6.0}, "plasmonic_quality_−ε1/ε2_at_633_nm": 0.62, "colour_CIELAB": {"L*": 84, "a*": 1, "b*": 5, "C*": 5}, "sunlight_absorbed_by_an_opaque_piece_percent": 35, "daylight_through_a_10_nm_film_percent": 25, "width_of_hyperbolic_range_eV": 0.0, "absorption_of_a_small_sphere_in_water_um2_per_um3": {"400 to 700 nm": 20, "700 to 1350 nm": 3.3}, "mean_interband_ε2_from_800_to_2500_nm": 47}, "structure": {"cell": {"a": 5.553, "b": 10.952, "c": 4.158}, "sites": [["Mg", "4g", 0.1819, 0.1414, 0], ["Pd", "2b", 0, 0, 0.5], ["Pd", "4g", 0.2028, 0.3868, 0], ["Pd", "4h", 0.0632, 0.745, 0.5], ["Sn", "2d", 0, 0.5, 0.5]], "relaxed_in": "r²SCAN", "starting_structure": "a calculated one from the Alexandria database"}, "ground_state": {"method": "r²SCAN", "program": "dft", "energy_above_hull_meV_per_atom": 0, "magnetic_order": "none"}, "notes_on_the_results": {"notes": ["The free electrons' plasma energy is 3.72 eV (3.8 along a, 3.7 along b and 3.7 along c). The mean ε₁ first rises through zero at 0.53 eV, but with an ε₂ of 33 that is too damped to count as a plasmon. The mean ε has no plasmon up to 24 eV.", "Up to 8 eV, the mean ε₂ of the transitions between bands has a local peak of 59 at 1.0 eV. It is already over 1 at 0.3 eV, the lowest energy that is looked at, so no onset is given.", "At 633 nm, depending on the polarisation, it reflects 67% along a, 70% along b and 65% along c, a contrast of 6 points by the unrounded values.", "The absorption of a small sphere of it in water has no strong, clear peak between 0.5 and 5 eV, but rises to 76 μm² per μm³ by 5 eV. The sphere's plasmon needs ε₁ near −3.5 and a small ε₂.", "From 7.25 eV to 7.90 eV, ε₁ is negative for one polarisation and positive for another, and that is the widest of several such stretches. But to count as hyperbolic it has to be larger in size than ε₂ in both, and no such range is 0.05 eV wide. Within that stretch it comes nearest at 7.60 eV, where ε is −0.06 + 3.1i along a, −0.10 + 3.1i along b and 0.16 + 3.1i along c."]}, "run_times": {"this_property": ["r²SCAN single point with independent-particle optics (16 atoms, 240 k-points, 120-point k-mesh for the optics, 252 bands, k·p interpolation between the k-points): 3.7 min on 4 vCPUs (Intel Xeon)."]}}